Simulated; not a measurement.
{"formula": "Pd9Au2Sn", "space_group": "P4/mmm", "property": "Bader charges", "method": {"name": "r²SCAN, with Bader's analysis of the density", "program": "our DFT code", "known_error": "In our tests on over 100 crystals, our DFT code's and VASP's mean charges of an element differed by 0.01 e in the median, and by about 0.3 e at most, in perchlorates, where our DFT code's match a calculation with all the electrons."}, "notes": ["Sites are numbered by element in the order of the structure's list, and are given only where an element's atoms differ by 0.05 e or more.", "A Bader charge is not an oxidation state: in a salt it's usually smaller, and in an alloy it also counts how the atoms share the space.", "Our own script averages the atoms' charges, and gives any maximum of the density on a bond between two like atoms of a non-metal or metalloid to those atoms.", "Electrons between the atoms, as in an electride, count as an atom's unless the density has a maximum there.", "The values leave out spin–orbit coupling."], "values": {"mean_charges_e": {"Pd": -0.07, "Au": -0.17, "Sn": 0.93}, "charges_of_unlike_sites_e": {"Pd1": -0.23, "Pd2": 0.05, "Pd3": 0.03, "Pd4": -0.13}, "mean_basin_volumes_Å3": {"Pd": 15.4, "Au": 17.4, "Sn": 14.9}}, "structure": {"cell": {"a": 4.01, "c": 11.696}, "sites": [["Pd", "1a", 0, 0, 0], ["Pd", "2e", 0, 0.5, 0.5], ["Pd", "2g", 0, 0, 0.333], ["Pd", "4i", 0, 0.5, 0.1652], ["Au", "2h", 0.5, 0.5, 0.334], ["Sn", "1c", 0.5, 0.5, 0]], "relaxed_in": "r²SCAN", "starting_structure": "a calculated one from the Alexandria database"}, "ground_state": {"method": "r²SCAN", "program": "our DFT code", "energy_above_hull_meV_per_atom": 14, "magnetic_order": "none"}, "run_times": {"this_property": ["Our DFT code, r²SCAN single point with Bader charges (12 atoms, 432 k-points): 46 s on 4 vCPUs (Intel Xeon)."]}}